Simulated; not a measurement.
{"formula": "Na2GeSiS4", "space_group": "Pmn2_1", "property": "effective masses", "method": {"name": "r²SCAN without spin–orbit coupling or phonons, as the bare bands' conductivity masses, averaged over each edge's carriers at 300 K", "program": "The DFT code and BoltzTraP2 26.3.1", "known_error": "In our tests against HSE06 with spin–orbit coupling, r²SCAN's mean masses were 8% off for the electrons of 12 semiconductors and 13% off for the holes of nine, which were mostly too light."}, "notes": ["A carrier's mass is the harmonic mean over directions.", "The distance to the next band is the least at one k-point, among the states within 0.1 eV of the edge.", "Coordinates of k are in the reciprocal axes of the conventional cell.", "The remaining notes are on the crystal's structure and ground state.", "The gap in r²SCAN is typically 20 to 30% too narrow, by our tests."], "structure": {"cell": {"a": 9.128, "b": 7.176, "c": 5.817}, "sites": [["Na", "4b", 0.2424, 0.1728, 0], ["Ge", "2a", 0, 0.7005, 0.0264], ["Si", "2a", 0, 0.3549, 0.5563], ["S", "2a", 0, 0.3899, 0.9265], ["S", "2a", 0, 0.6383, 0.4291], ["S", "4b", 0.1951, 0.2099, 0.4797]], "relaxed_in": "r²SCAN", "starting_structure": "a calculated one from the Alexandria database"}, "values": {"electron_mass_mₑ": 0.59, "electron_masses_by_direction_mₑ": {"along a": 0.37, "along b": 0.63, "along c": 1.2}, "electron_density_of_states_mass_mₑ": 0.82, "effective_density_of_conduction_states_at_300_K_per_cm3": 1.9e+19, "conduction_bottom_at": "zone-boundary point k = (0, 0.5, 0)", "distance_to_the_next_conduction_band_eV": 0.0, "hole_mass_mₑ": 0.67, "hole_masses_by_direction_mₑ": {"along a": 0.24, "along b": 3.6, "along c": 11}, "hole_density_of_states_mass_mₑ": 2.9, "effective_density_of_valence_states_at_300_K_per_cm3": 1.3e+20, "valence_top_at": "near k = (0.47, 0.48, 0.02)", "distance_to_the_next_valence_band_eV": 0.0}, "ground_state": {"method": "r²SCAN", "program": "dft", "energy_above_hull_meV_per_atom": 64, "magnetic_order": "none"}, "run_times": {"this_property": ["r²SCAN single point with band energies, 6 runs (16 atoms, 24 k-points): from 17 s (bands at 36 k-points) to 43 s (bands at 320 k-points) on 16 vCPUs, summing to 2.8 min.", "r²SCAN single point with band energies (16 atoms, 24 k-points, bands at 1 k-point): 21 s on 4 vCPUs (Intel Xeon).", "BoltzTraP2, band interpolation and Boltzmann transport (16 atoms, 5 bands, 708 irreducible k-points): 15 s on 4 vCPUs (Intel Xeon).", "Together these used 47 vCPU-minutes."]}}